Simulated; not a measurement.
{"formula": "La4YN4", "space_group": "C2/m", "property": "plasma frequency and Fermi velocity", "method": {"name": "r²SCAN", "program": "The DFT code and BoltzTraP2 26.3.1", "known_error": "In our tests on 28 metals, its plasma frequencies missed the measured ones by 13% in the median and were mostly too high, most of all in the magnets Fe and FeSn, at 1.7 and 2.6 times the measured."}, "notes": ["BoltzTraP2 interpolated the bands from 2354 irreducible k-points. The sums over the Fermi surface are at 300 K, without spin–orbit coupling. The plasma frequency is Drude's, unscreened. All electrons are taken to have one mean free path λ, which isn't calculated. Correlations that make electrons heavier are left out.", "These are the figures of the magnetic order that is given, and can change much with that order."], "values": {"plasma_frequency_eV": 2.73, "rms_fermi_velocity_1e5_m_per_s": 3.94, "resistivity_times_mean_free_path_1e-16_ohm_m2": 27.7, "lowest_plasma_frequency_eV": 2.31, "highest_plasma_frequency_eV": 3.37, "resistivity_times_mean_free_path_along_best_axis_1e-16_ohm_m2": 19.0, "resistivity_times_mean_free_path_along_worst_axis_1e-16_ohm_m2": 37.8}, "structure": {"cell": {"a": 12.287, "b": 3.649, "c": 9.188, "beta": 120.5}, "sites": [["La", "4i", 0.207, 0, 0.8132], ["La", "4i", 0.3964, 0, 0.6225], ["Y", "2a", 0, 0, 0], ["N", "4i", 0.1889, 0, 0.2895], ["N", "4i", 0.4027, 0, 0.0874]], "relaxed_in": "r²SCAN", "starting_structure": "a calculated one from the Alexandria database"}, "ground_state": {"method": "r²SCAN", "program": "dft", "energy_above_hull_meV_per_atom": 39, "magnetic_order": "antiferromagnetic"}, "notes_on_the_results": {"notes": ["The plasma frequency is 3.37 eV at 4° from a, 2.38 along b and 2.31 at 4° from the normal to the ab plane, with a root mean square of 2.73. On their own k-mesh, these sums have 0.36 states per eV and atom at the Fermi level.", "The resistivity times λ is 19.0 × 10⁻¹⁶ Ω m² at 3° from a, 34.1 along b and 37.8 at 3° from the normal to the ab plane, with a harmonic mean of 27.7.", "The remaining notes are on the crystal's structure and ground state.", "Each spin is spread over several atoms or lies between them. The spin density's absolute value adds up to 0.88 μB per formula unit, and the moments within atomic spheres, without their signs, to 0.12. The state that counts as parallel spins has a net moment of 1.07 μB per formula unit. DFT often gives a metal weak moments that the real one lacks, so this one's may not be real."]}, "run_times": {"this_property": ["r²SCAN single point with band energies, 11 runs (18 atoms, 288 k-points, spin-polarised): from 1.9 min (bands at 588 k-points) to 11 min (bands at 320 k-points) on 16 vCPUs (Intel Xeon), summing to 46 min.", "BoltzTraP2, band interpolation and Boltzmann transport, 4 runs (18 atoms): from 4 s (12 bands, 122 irreducible k-points) to 27 s (14 bands, 2,354 irreducible k-points) on 16 vCPUs (AMD EPYC), summing to 42 s.", "Together these used 12 vCPU-hours."]}}